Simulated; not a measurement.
{"formula": "Rb3Au3Sb2", "space_group": "R-3m", "property": "band gap", "method": {"name": "HSE06, without phonons or spin–orbit coupling, but for the values that name the coupling", "program": "dft", "known_error": "In our tests on 150 semiconductors to which it gave 1 to 4 eV, HSE06 missed the measured gap by 0.3 eV on average, and was up to about 1 eV too narrow in ionic ones."}, "notes": ["HSE06's band edges were sought on its k-mesh, at points where the ground state's bands lie at or near their edges, and where its own levels pointed to a narrower gap. So a place that symmetry doesn't fix is usually taken from those bands, and is only rough.", "The change that spin–orbit coupling makes to the gap is from HSE06 made self-consistent with it.", "In our tests on 16 gaps under 4 eV, HSE06 with the coupling was 0.2 eV narrower than measured on average, and it can be 1 eV narrower in an ionic crystal.", "Coordinates of k are in the reciprocal axes of the conventional cell."], "values": {"band_gap_eV": 1.54, "gap_type": "indirect", "valence_top_at": "near k = (0.14, 0.43, 1)", "conduction_bottom_at": "zone-boundary point k = (0, 0, 1.5)", "least_direct_gap_eV": 1.7, "least_direct_gap_at": "zone-boundary point k = (0, 0.5, 1)", "band_gap_with_spin_orbit_eV": 1.46, "least_direct_gap_with_spin_orbit_eV": 1.64}, "structure": {"cell": {"a": 6.406, "c": 21.78}, "sites": [["Rb", "3a", 0, 0, 0], ["Rb", "6c", 0, 0, 0.4198], ["Au", "9d", 0.5, 0, 0.5], ["Sb", "6c", 0, 0, 0.255]], "relaxed_in": "r²SCAN+rVV10", "starting_structure": "a measured one from the Crystallography Open Database"}, "ground_state": {"method": "r²SCAN+rVV10", "program": "dft", "energy_above_hull_meV_per_atom": 0, "band_gap_eV": 1.28, "band_gap_with_spin_orbit_eV": 1.19, "magnetic_order": "none"}, "run_times": {"this_property": ["HSE06 single point with band energies, 2 runs (8 atoms): 14 s (16 k-points, bands at 2 k-points) and 46 s (108 k-points, bands at 4 k-points) on 16 vCPUs (AMD EPYC).", "HSE06+SOC single point with band energies (8 atoms, 16 k-points, bands at 2 k-points): 85 s on 16 vCPUs (AMD EPYC).", "Together these used 39 vCPU-minutes."]}}